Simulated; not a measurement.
{"formula": "LaBr3", "space_group": "P6_3/m", "property": "electronic permittivity and Born charges", "method": {"name": "HSE06 perturbation theory, with the ions held, on the structure from r²SCAN+rVV10", "program": "our DFT code", "known_error": "In our tests of HSE06 on 19 crystals without moments, the electronic permittivity was typically 2% from the measured one, and at worst 35% too low."}, "notes": ["The indices and the reflectance, at normal incidence, hold well below the gap and above the vibrations, and the polarisability is by Clausius and Mossotti's relation. A single permittivity is a mean over directions, and the single index and the reflectance follow from the mean electronic permittivity. The principal indices are listed lowest first, and the birefringence is their spread.", "Tensors have x along a and y in the plane of a and b, and a Born tensor is that of the atom at its site's listed position, with a row for each direction of the field.", "The structure's stability wasn't tested in HSE06.", "The remaining notes are on the crystal's structure and ground state.", "Only estimates put some other structures of this formula higher, so one may still be lower. They rest partly on a stored DFT result in VASP's r²SCAN+rVV10, shifted by a fit to the scale of our DFT code's r²SCAN+rVV10, and partly on a structure that a learned potential relaxed, and DFT didn't.", "The gap of a halide in r²SCAN+rVV10 is typically 25 to 35% too narrow, by our tests."], "structure": {"cell": {"a": 7.964, "c": 4.509}, "sites": [["La", "2c", "1/3", "2/3", 0.25], ["Br", "6h", 0.3841, 0.086, 0.25]], "relaxed_in": "r²SCAN+rVV10", "starting_structure": "a measured one from the Crystallography Open Database"}, "values": {"electronic_permittivity": 4.06, "refractive_index": 2.01, "principal_refractive_indices": [1.987, 1.987, 2.067], "birefringence": 0.08, "reflectance_below_the_gap": 0.113, "electronic_polarisability_Å3_per_formula_unit": 14.9, "electronic_permittivity_tensor": [[3.95, 0, 0], [0, 3.95, 0], [0, 0, 4.27]], "born_charges_e": [{"site": "La", "mean": 3.97, "tensor": [[3.71, -0.04, 0], [0.04, 3.71, 0], [0, 0, 4.5]]}, {"site": "Br", "mean": -1.32, "tensor": [[-0.69, 0, 0], [-0.03, -1.79, 0], [0, 0, -1.5]]}]}, "measured": ["Measured on LaBr3 (P63/m): refractive index 2.1 (Ce-doped).", "Measured on LaBr3 (P63/m): refractive index 2.05 (Ce-doped)."], "ground_state": {"method": "r²SCAN+rVV10", "program": "our DFT code", "energy_above_hull_meV_per_atom": 0, "magnetic_order": "none"}, "run_times": {"this_property": ["Our DFT code, HSE06 single point (8 atoms, 16 k-points): 10 s on 16 vCPUs (AMD EPYC).", "Our DFT code, HSE06 DFPT permittivity and Born charges with their ground state (8 atoms, 16 k-points, further k-points of its own for the field's response): 31 s on 16 vCPUs (AMD EPYC).", "Together these used 11 vCPU-minutes."]}}